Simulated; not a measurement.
{"material": "amorphous SiO₂/largely crystalline HfO₂ with an oxide layer of Po", "family": "dipole layers between amorphous silica and largely crystalline hafnia", "design": {"dopant": "Po", "codopant": null, "share": 50}, "added_cations_1e14_per_cm2": {"Po": 7.26}, "method": "Learned potentials made this structure. NEP89 quenched the two films, and PET-MAD relaxed them, and then, with every mass set to 25 u, melted the middle of the stack at 5000 K, held it at 3200 K for 4.5 ps, cooled it to 1400 K in 9 ps and then to 100 K, and relaxed it. r²SCAN at 500 eV (PAW, Γ point, dipole correction) then relaxed it for up to 12 steps, towards 0.12 eV/Å. Atoms tagged 0 stayed where the potentials put them, and those tagged 2 moved as one body. The undoped stacks' and crystalline oxides' values were calculated beforehand in the DFT code, with the same PAW files. A threshold shift is the vacuum step of a blank, which is the same stack with a layer of HfO₂, less this stack's.", "check_against_measurements": "This method missed its check: for six elements, differences between mean shifts were 0.32 V off, where 0.25 was allowed and predicting no change gives 0.44. That supports a large change's direction, and not its size. The other quantities are unchecked. No measured shift was compared for Po.", "limits": "There is no silicon channel, gate metal or fixed charge, and the layer was put at the interface by hand. The potentials have no explicit long-range electrostatics. PET-MAD's energies favour large dipoles more than r²SCAN's do, so it probably exaggerates differences between layers. The slab's free faces can set its gap. The melt's height is fixed by an assumed volume for each oxide, which the added thickness mostly repeats.", "note": "This is one small glass. Its step scatters from glass to glass by 0.6 to 1.2 V, depending on the layer, so only the mean of many is a prediction. A state's shares are as the DFT code divides it among the atoms, and another division would give other shares.", "zero_of_the_shifts": "The blank only adds HfO₂ to HfO₂, which should shift nothing, yet its vacuum step lies 0.26 ± 0.05 V from that of the stack with no layer, for an unknown cause. So the zero of these shifts is unsure by about that much, and those from the blank were mostly more negative than the measured ones.", "threshold_shift_of_all_cells_V": {"mean": -0.785, "standard_error": 0.059, "cells": 126, "mean_from_the_stack_with_no_layer": -0.517}, "r2SCAN": {"vacuum_step_hafnia_less_silica_eV": -0.057, "slab_gap_eV": 2.439, "highest_filled_state_shares": {"Si": 0.0, "O": 0.95, "Hf": 0.04, "Po": 0.01}, "lowest_empty_state_shares": {"Si": 0.03, "O": 0.49, "Hf": 0.01, "Po": 0.47}, "threshold_shift_V": -1.423, "largest_force_left_eV_per_angstrom": 0.296, "dopants": {"Po": {"effective_coordination_number": 3.58, "oxygen_bond_angstrom": 2.073, "share_of_its_oxygens_on_Si": 0.23, "share_of_its_oxygens_on_Hf": 0.55}}, "Si_O_Si_bridges": 43, "oxygens_on_one_Si": 10, "O_O_bonds": 0}, "structure_from_the_learned_potentials": {"cell_angstrom": [10.5, 10.5, 30.0], "elements": "Si O Si O O O O O O Si O O Si O O O Si O O O Si O O O Si O O O O O Si O Si Si Si Si Si Si O O O O O Si Si O O O Si O O Si O Si Si O O Si O Si O O O O Si O O O O O Si O O Hf O O O O O O O O Hf Hf O Hf O O Hf O O O O O O O O O Hf Hf Hf Hf Hf Hf Hf O Hf O O O O O Hf Hf Hf Hf O O O Hf O O O Hf O O O Hf O O O O O Hf Hf O O O O Hf O Hf O O Po Po O Po Po O Po O O O O O O O Po O O O O O Po Po O O", "tags": "001010011000010001111111000001010000111000110110110101100110010001101110211221221112112121212112221212111221111211212211222211222212122112121221111111111111111111111111", "positions_angstrom": [[4.132, 8.754, 6.198], [2.688, 8.373, 5.496], [2.415, 9.624, 12.053], [7.721, 10.191, 6.559], [2.953, 4.214, 13.006], [3.812, 10.216, 6.806], [1.936, 1.716, 6.316], [4.259, 2.589, 10.527], [3.754, 8.692, 12.215], [5.612, 3.394, 6.91], [0.353, 2.418, 8.406], [10.269, 0.332, 6.912], [8.254, 7.881, 8.733], [9.302, 3.109, 10.529], [8.756, 3.938, 8.168], [3.432, 5.638, 8.616], [9.342, 2.672, 9.0], [1.822, 2.618, 11.114], [4.888, 6.388, 11.13], [6.464, 1.28, 10.414], [4.488, 7.97, 10.978], [6.695, 3.736, 10.93], [7.764, 9.846, 11.84], [1.574, 6.369, 10.424], [0.407, 1.832, 6.868], [3.043, 1.366, 8.586], [9.001, 9.326, 8.716], [4.945, 4.82, 6.486], [0.233, 7.231, 5.817], [1.161, 8.748, 11.444], [9.237, 6.753, 6.256], [3.502, 8.06, 9.738], [8.638, 3.799, 6.541], [2.546, 6.866, 9.241], [3.883, 5.871, 7.061], [1.753, 7.31, 6.343], [1.017, 7.153, 11.753], [6.994, 0.802, 11.905], [2.81, 0.277, 10.971], [9.83, 2.774, 6.04], [2.514, 5.866, 6.166], [5.71, 3.415, 8.514], [0.367, 4.28, 12.723], [1.664, 3.266, 12.633], [7.04, 8.724, 6.34], [8.068, 1.935, 12.403], [1.359, 2.239, 13.854], [8.46, 1.379, 8.522], [5.763, 2.724, 10.001], [9.966, 6.659, 11.985], [4.424, 7.41, 7.086], [9.77, 5.426, 13.049], [5.634, 8.903, 5.536], [8.15, 3.349, 11.627], [7.188, 8.384, 11.369], [9.16, 6.843, 7.879], [8.917, 5.226, 5.828], [2.912, 1.713, 10.237], [8.035, 7.53, 10.281], [3.354, 1.25, 7.017], [6.888, 8.104, 7.862], [1.708, 6.878, 13.163], [7.098, 3.296, 6.244], [4.581, 2.198, 6.506], [8.854, 0.055, 7.672], [5.698, 9.884, 19.156], [5.83, 0.925, 13.021], [1.863, 7.658, 7.963], [8.373, 4.627, 12.599], [5.813, 8.823, 10.661], [5.534, 1.642, 14.474], [8.114, 7.74, 5.593], [9.266, 1.511, 24.45], [9.143, 3.338, 20.388], [8.171, 6.669, 18.429], [6.457, 1.509, 24.5], [9.267, 5.014, 24.447], [7.894, 8.452, 20.749], [1.527, 3.26, 22.688], [4.022, 8.51, 24.451], [5.926, 8.659, 17.026], [3.724, 10.011, 16.087], [9.425, 9.992, 20.348], [0.061, 10.258, 24.076], [0.13, 5.024, 20.744], [1.819, 1.679, 18.841], [4.017, 1.516, 24.446], [3.542, 7.28, 15.956], [7.894, 1.511, 22.977], [8.613, 1.429, 20.858], [4.058, 6.759, 22.491], [8.559, 9.632, 18.486], [9.273, 8.512, 24.45], [3.959, 4.448, 15.794], [5.584, 6.923, 19.547], [4.014, 5.014, 24.451], [6.456, 5.009, 24.501], [4.052, 3.267, 22.491], [9.388, 6.017, 16.877], [5.311, 6.76, 24.077], [5.188, 0.28, 17.355], [2.646, 5.011, 22.975], [1.538, 4.81, 19.278], [9.47, 6.608, 20.276], [3.853, 6.801, 20.373], [6.777, 3.261, 22.687], [0.064, 6.76, 24.072], [3.464, 0.418, 18.518], [2.036, 10.063, 13.53], [0.302, 3.022, 19.25], [9.296, 8.003, 16.316], [9.303, 3.259, 22.493], [10.086, 10.218, 17.232], [2.271, 0.82, 15.017], [7.894, 5.011, 22.976], [4.161, 0.031, 20.428], [9.306, 10.259, 22.493], [1.207, 5.011, 24.498], [2.607, 1.296, 20.77], [6.959, 8.241, 18.917], [1.207, 1.509, 24.504], [6.463, 8.512, 24.502], [6.78, 10.259, 22.685], [5.306, 3.261, 24.074], [1.087, 8.759, 16.932], [0.271, 4.341, 16.562], [6.782, 6.762, 22.69], [5.314, 10.259, 24.075], [1.53, 10.261, 22.688], [4.057, 10.257, 22.494], [2.827, 3.377, 18.667], [9.307, 6.762, 22.49], [1.329, 1.146, 16.794], [2.649, 8.512, 22.977], [2.643, 1.511, 22.977], [2.726, 6.491, 18.684], [10.477, 8.309, 20.489], [1.533, 6.762, 22.683], [3.948, 1.756, 14.636], [0.057, 3.259, 24.077], [2.844, 5.119, 20.846], [7.898, 8.511, 22.978], [1.213, 8.509, 24.5], [3.232, 8.649, 20.739], [5.907, 4.36, 16.287], [2.64, 5.582, 14.62], [9.17, 1.587, 17.129], [9.612, 2.914, 15.729], [2.905, 8.395, 17.54], [8.193, 4.335, 16.383], [9.347, 8.596, 14.388], [0.081, 6.081, 18.456], [6.427, 6.182, 15.131], [5.405, 2.313, 17.765], [9.63, 5.985, 14.547], [5.491, 1.558, 20.626], [4.273, 6.48, 13.717], [7.419, 9.066, 14.631], [5.532, 8.18, 15.081], [6.946, 7.365, 12.637], [7.507, 3.262, 19.174], [6.197, 3.194, 14.574], [0.351, 0.207, 19.102], [6.172, 0.792, 15.672], [5.822, 5.579, 12.772], [5.56, 3.251, 19.617], [10.048, 10.341, 15.142], [8.1, 5.082, 20.912]]}, "structure_after_r2SCAN": {"cell_angstrom": [10.5, 10.5, 30.0], "elements": "Si O Si O O O O O O Si O O Si O O O Si O O O Si O O O Si O O O O O Si O Si Si Si Si Si Si O O O O O Si Si O O O Si O O Si O Si Si O O Si O Si O O O O Si O O O O O Si O O Hf O O O O O O O O Hf Hf O Hf O O Hf O O O O O O O O O Hf Hf Hf Hf Hf Hf Hf O Hf O O O O O Hf Hf Hf Hf O O O Hf O O O Hf O O O Hf O O O O O Hf Hf O O O O Hf O Hf O O Po Po O Po Po O Po O O O O O O O Po O O O O O Po Po O O", "tags": "001010011000010001111111000001010000111000110110110101100110010001101110211221221112112121212112221212111221111211212211222211222212122112121221111111111111111111111111", "positions_angstrom": [[4.132, 8.754, 6.198], [2.688, 8.373, 5.496], [2.431, 9.612, 12.024], [7.721, 10.191, 6.559], [3.016, 4.24, 12.956], [3.812, 10.216, 6.806], [1.936, 1.716, 6.316], [4.304, 2.547, 10.535], [3.78, 8.693, 12.177], [5.612, 3.394, 6.91], [0.353, 2.418, 8.406], [10.269, 0.332, 6.912], [8.254, 7.881, 8.733], [9.324, 3.114, 10.524], [8.756, 3.938, 8.168], [3.432, 5.638, 8.616], [9.342, 2.672, 9.0], [1.856, 2.662, 11.049], [4.957, 6.4, 11.101], [6.523, 1.278, 10.364], [4.517, 7.96, 10.941], [6.718, 3.728, 10.93], [7.827, 9.843, 11.766], [1.602, 6.351, 10.431], [0.407, 1.832, 6.868], [3.043, 1.366, 8.586], [9.001, 9.326, 8.716], [4.945, 4.82, 6.486], [0.233, 7.231, 5.817], [1.176, 8.738, 11.414], [9.237, 6.753, 6.256], [3.513, 8.059, 9.716], [8.638, 3.799, 6.541], [2.546, 6.866, 9.241], [3.883, 5.871, 7.061], [1.753, 7.31, 6.343], [1.044, 7.145, 11.75], [7.051, 0.789, 11.849], [2.805, 0.287, 10.964], [9.83, 2.774, 6.04], [2.514, 5.866, 6.166], [5.71, 3.415, 8.514], [0.42, 4.279, 12.704], [1.738, 3.292, 12.58], [7.04, 8.724, 6.34], [8.104, 1.926, 12.38], [1.454, 2.223, 13.758], [8.46, 1.379, 8.522], [5.795, 2.716, 9.992], [9.991, 6.652, 11.95], [4.424, 7.41, 7.086], [9.82, 5.419, 13.018], [5.634, 8.903, 5.536], [8.176, 3.35, 11.623], [7.201, 8.389, 11.338], [9.16, 6.843, 7.879], [8.917, 5.226, 5.828], [2.934, 1.718, 10.226], [8.035, 7.505, 10.268], [3.354, 1.25, 7.017], [6.888, 8.104, 7.862], [1.717, 6.878, 13.167], [7.098, 3.296, 6.244], [4.581, 2.198, 6.506], [8.854, 0.055, 7.672], [5.65, 9.854, 19.023], [5.867, 0.88, 12.941], [1.863, 7.658, 7.963], [8.416, 4.623, 12.591], [5.83, 8.844, 10.631], [5.59, 1.625, 14.384], [8.114, 7.74, 5.593], [9.255, 1.537, 24.286], [9.111, 3.373, 20.231], [8.147, 6.68, 18.223], [6.446, 1.534, 24.336], [9.256, 5.039, 24.283], [7.886, 8.464, 20.582], [1.516, 3.286, 22.524], [4.011, 8.535, 24.287], [5.99, 8.675, 16.897], [3.785, 10.066, 16.0], [9.407, 10.029, 20.204], [0.05, 10.284, 23.912], [0.121, 5.061, 20.557], [1.817, 1.746, 18.721], [4.006, 1.542, 24.282], [3.563, 7.346, 15.833], [7.883, 1.536, 22.813], [8.604, 1.463, 20.669], [4.047, 6.785, 22.327], [8.524, 9.65, 18.331], [9.262, 8.537, 24.286], [4.121, 4.494, 15.696], [5.554, 6.886, 19.364], [4.003, 5.039, 24.287], [6.445, 5.035, 24.337], [4.041, 3.292, 22.327], [9.425, 6.05, 16.747], [5.3, 6.786, 23.913], [5.228, 0.336, 17.261], [2.635, 5.037, 22.811], [1.507, 4.861, 19.085], [9.466, 6.658, 20.152], [3.831, 6.819, 20.223], [6.766, 3.286, 22.523], [0.053, 6.786, 23.908], [3.47, 0.498, 18.352], [2.035, 10.032, 13.502], [0.279, 3.055, 19.09], [9.392, 8.054, 16.199], [9.292, 3.285, 22.329], [10.036, 10.259, 17.124], [2.344, 0.814, 14.956], [7.883, 5.036, 22.812], [4.118, 0.036, 20.288], [9.295, 10.284, 22.329], [1.196, 5.036, 24.334], [2.595, 1.326, 20.61], [6.94, 8.221, 18.79], [1.196, 1.535, 24.34], [6.452, 8.537, 24.338], [6.769, 10.285, 22.52], [5.296, 3.286, 23.91], [1.198, 8.996, 16.66], [0.442, 4.403, 16.558], [6.771, 6.787, 22.526], [5.303, 10.284, 23.911], [1.519, 10.286, 22.524], [4.046, 10.283, 22.33], [2.841, 3.428, 18.531], [9.296, 6.787, 22.326], [1.266, 1.384, 16.612], [2.638, 8.537, 22.813], [2.632, 1.536, 22.813], [2.708, 6.572, 18.508], [10.468, 8.36, 20.341], [1.522, 6.788, 22.518], [4.007, 1.778, 14.531], [0.046, 3.285, 23.913], [2.831, 5.141, 20.652], [7.888, 8.536, 22.814], [1.203, 8.534, 24.336], [3.208, 8.674, 20.541], [6.044, 4.24, 16.246], [2.733, 5.594, 14.597], [9.124, 1.617, 17.09], [9.87, 2.887, 15.762], [2.923, 8.467, 17.404], [8.343, 4.285, 16.241], [9.427, 8.679, 14.3], [0.101, 6.229, 18.311], [6.489, 6.225, 14.998], [5.391, 2.442, 17.589], [9.704, 6.0, 14.501], [5.502, 1.549, 20.432], [4.3, 6.498, 13.638], [7.505, 9.116, 14.522], [5.664, 8.195, 14.969], [6.946, 7.396, 12.612], [7.406, 3.32, 19.04], [6.284, 3.154, 14.488], [0.36, 0.22, 18.933], [6.221, 0.767, 15.578], [5.854, 5.601, 12.771], [5.494, 3.28, 19.559], [10.01, 10.449, 15.014], [8.086, 5.12, 20.735]]}, "run_times": ["melt and quench of 2 cells with the learned potential PET-MAD, 64 runs (168 atoms): 2,073 to 5,626 s each on 4 vCPUs (AMD EPYC, Intel Xeon).", "r²SCAN relaxation, 128 runs (168 atoms): 518 to 2,267 s each on 16 vCPUs (AMD EPYC, Intel Xeon).", "HSE06 single point, 4 runs (168 atoms): 678 to 897 s each on 16 vCPUs (AMD EPYC)."]}